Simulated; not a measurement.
{"formula": "LaMn4Sn6", "space_group": "I-42m", "property": "orbital make-up of the electronic states", "method": {"name": "r²SCAN, with Löwdin's projections of the states", "program": "our DFT code", "known_error": "In our tests on 61 crystals, our DFT code and VASP agreed within 0.05 eV on a centre and 1 point on a share nine times in ten, but another choice of orbitals often changes a share by 10 to 60% of itself, and typically moves a centre by 0.1 eV, or by 0.3 for an early metal's d and 0.7 for a metal's p."}, "notes": ["Our DFT code projects the states on free atoms' orbitals, made orthogonal by Löwdin's method, and our own script averages over energy, so counts and shares are approximate.", "A shell's centre is the mean energy of the middle 80% of its filled states, over all its element's atoms, and its marks are the means around their 10% and 90% points. Its count includes its share of the bonds, so a formally empty shell has one too.", "Energies are from the Fermi level, and states are counted down to −12 eV, or −17 for La 5d, Sn 5s and Sn 5p. A shell may have gaps between its marks, so its centre is a mean and needn't be a level. Weight in a distant band can pull a mark far out, and the centre too.", "Densities of states are of both spins, and are converged to about 5%, except beside narrow peaks and in dips. Those at the Fermi level are averaged over about 0.1 eV, so beside a steep edge they take in its tail.", "The rest of the states lies in shells that aren't named, such as most elements' outer s, or in no orbital, as between the atoms. Most metals' empty p shells aren't projected on, so their neighbours' counts and shares take in part of that weight.", "The d shell of La is wide enough to take in part of the neighbours' states, so its weight in the filled states and at the Fermi level can be too high.", "The f shell of La is empty in the free atom, so its count is mixed in from other states, and its weight in the filled states and at the Fermi level depends much on the projection.", "These states are calculated without spin–orbit coupling, which would split Sn 5p.", "The remaining notes are on the crystal's structure and ground state.", "r²SCAN puts grey tin, the reference for Sn, about 0.1 eV per atom too far below white tin, the metal (against the real difference in Mehl et al., arXiv:2010.07168). So a metal's formation energy can be about 0.1 eV too high for each Sn atom, as our fit to measured intermetallics also finds, with a wide scatter. That changes its energy above the hull only where elemental Sn is a competing phase.", "r²SCAN can give a metal moments that are too large, or that the real one lacks, and can choose the wrong order.", "r²SCAN's large moments on Mn made several metals' volumes over 5% too large in our tests."], "caution": "The crystal's structure or ground state is in some doubt; see the notes after the results.", "values": {"filled_shells": {"La 5d": {"electrons_per_atom": 2.2, "centre_eV": -2.49, "lower_mark_eV": -7.5, "upper_mark_eV": -0.4}, "La 4f": {"electrons_per_atom": 0.2, "centre_eV": -1.35, "lower_mark_eV": -4.5, "upper_mark_eV": -0.1}, "Mn 3d": {"electrons_per_atom": 5.8, "centre_eV": -2.8, "lower_mark_eV": -4.4, "upper_mark_eV": -0.9}, "Sn 5s": {"electrons_per_atom": 1.5, "centre_eV": -7.55, "lower_mark_eV": -9.8, "upper_mark_eV": -3.0}, "Sn 5p": {"electrons_per_atom": 2.8, "centre_eV": -3.09, "lower_mark_eV": -6.8, "upper_mark_eV": -0.9}}, "states_at_the_fermi_level_per_eV_per_atom": 0.67, "mean_states_per_eV_per_atom_in_ranges_from_the_fermi_level": {"−1.5 to 0 eV": 0.53, "−0.3 to 0 eV": 0.59, "0 to 0.3 eV": 0.77, "0 to 1.5 eV": 0.75}, "shares_at_the_fermi_level_percent": {"Mn 3d": 45, "Sn 5p": 31, "La 5d": 12, "Sn 5s": 4, "La 4f": 2, "the rest": 6}, "states_at_the_fermi_level_per_eV_per_atom_of_its_element": {"La 5d": 0.86, "La 4f": 0.17, "Mn 3d": 0.82, "Sn 5s": 0.051, "Sn 5p": 0.38}}, "structure": {"cell": {"a": 7.106, "c": 9.76}, "sites": [["La", "2a", 0, 0, 0], ["Mn", "8i", 0.1483, 0.1483, 0.4196], ["Sn", "4c", 0, 0.5, 0], ["Sn", "8i", 0.2017, 0.2017, 0.7024]], "relaxed_in": "r²SCAN", "starting_structure": "a guess, made by putting other elements into a known structure and scaling its cell"}, "ground_state": {"method": "r²SCAN", "program": "our DFT code", "energy_above_hull_meV_per_atom": 97, "magnetic_order": "antiferromagnetic"}, "notes_on_the_results": {"notes": ["Within 1.5 eV of the Fermi level the density of states, per eV and atom and averaged over about 0.1 eV, is highest (0.93) at +1.35 eV. Within 1.5 eV of the Fermi level it is lowest (0.26) at −0.70 eV.", "The remaining notes are on the crystal's structure and ground state.", "In its magnetic order, a distortion strains the crystal by up to 0.4% and shifts atoms by up to 0.02 Å, which is averaged out in the structure that is given."]}, "run_times": {"this_property": ["Our DFT code, r²SCAN single point with density of states (22 atoms, 100 k-points, 700-point k-mesh for the density of states, spin-polarised): 7.7 min on 16 vCPUs (AMD EPYC)."]}}